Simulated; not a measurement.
{"formula": "PbAc2S4", "space_group": "I-42d", "property": "Bader charges", "method": {"name": "r²SCAN+rVV10, with Bader's analysis of the density", "program": "our DFT code", "known_error": "In our tests on over 100 crystals, our DFT code's and VASP's mean charges of an element differed by 0.01 e in the median, and by about 0.3 e at most, in perchlorates, where our DFT code's match a calculation with all the electrons."}, "notes": ["A Bader charge is not an oxidation state: in a salt it's usually smaller, and in an alloy it also counts how the atoms share the space.", "Our own script averages the atoms' charges, and gives any maximum of the density on a bond between two like atoms of a non-metal or metalloid to those atoms.", "The values leave out spin–orbit coupling.", "The remaining notes are on the crystal's structure and ground state.", "The gap in r²SCAN+rVV10 is typically 20 to 30% too narrow, by our tests.", "With spin–orbit coupling a gap in r²SCAN+rVV10 is usually too narrow, so it needn't be nearer the real one than the gap without."], "structure": {"cell": {"a": 8.988, "c": 8.978}, "sites": [["Pb", "4a", 0, 0, 0], ["Ac", "8d", 0.3642, 0.25, 0.125], ["S", "16e", 0.0745, 0.1754, 0.3037]], "relaxed_in": "r²SCAN+rVV10", "starting_structure": "a calculated one from the Alexandria database"}, "values": {"mean_charges_e": {"Pb": 1.08, "Ac": 2.06, "S": -1.3}, "mean_basin_volumes_Å3": {"Pb": 23.5, "Ac": 23.6, "S": 27.7}}, "ground_state": {"method": "r²SCAN+rVV10", "program": "our DFT code", "energy_above_hull_meV_per_atom": 0, "magnetic_order": "none"}, "run_times": {"this_property": ["Our DFT code, r²SCAN+rVV10 single point with Bader charges (14 atoms, 5×5×5 k-mesh): 84 s on 4 vCPUs (Intel Xeon)."]}}